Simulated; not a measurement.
{"formula": "Ir", "space_group": "P4_2/mnm", "property": "relaxed structure and formation energy", "method": {"name": "r²SCAN", "program": "dft", "known_error": "On elements in our tests, it missed measured volumes by 1.5% on average. Its competing phases and elements may have used any of our builds. Put on one zero, their energies agreed within 0.13 meV per atom in nine of ten, but about one magnetic run in fifty ended in another state."}, "notes": ["A learned potential took the relaxation's first steps, and DFT finished it. No distortion of lower symmetry was looked for, except any that an order of spins or orbitals brings, so the crystal may be unstable against one.", "The values with spin–orbit coupling rest on a further run, with no atom moved. All the others leave it out.", "The hull is built from a list of measured and predicted phases of these elements, in the same method. Most of those were relaxed by a learned potential and then loosely by DFT, which in a few left the potential's cell as it was.", "In our tests the cohesive energies of 22 transition metals missed by 0.4 eV per atom on average, and a compound carries its elements' errors in proportion.", "The states at the Fermi level are averaged over about 0.1 eV.", "The formation energy is relative to fcc Ir."], "structure": {"cell": {"a": 4.628, "c": 2.694}, "sites": [["Ir", "4f", 0.2027, 0.2027, 0]], "relaxed_in": "r²SCAN", "before_relaxation": {"source": "a calculated one from the Alexandria database", "space_group": "P4_2/mnm", "cell": {"a": 4.658, "c": 2.724}, "sites": [["Ir", "4f", 0.2025, 0.2025, 0]]}}, "values": {"formation_energy_eV_per_atom": 0.153, "energy_above_hull_meV_per_atom": 153, "cohesive_energy_eV_per_atom": 6.97, "band_gap_eV": 0.0, "states_at_fermi_level_per_eV_per_atom": 1.2, "unenhanced_sommerfeld_coefficient_mJ_per_K2_per_mol_of_atoms": 2.84, "density_g_per_cm3": 22.12, "volume_Å3_per_atom": 14.43, "magnetic_order": "none", "formation_energy_with_spin_orbit_eV_per_atom": 0.147, "band_gap_with_spin_orbit_eV": 0.0, "states_at_fermi_level_with_spin_orbit_per_eV_per_atom": 1.18, "dimensions_of_bonding": 3, "is_polar": false, "nearest_neighbours_Å": {"Ir–Ir": 2.65}, "neighbours": {"Ir": "11 Ir (1 at 2.65, 2 at 2.69 and 8 at 2.71 Å)"}}, "measured": ["Measured on Ir (fcc, Fm-3m): Sommerfeld coefficient 3.1 mJ/(K²·mol of atoms).", "Measured on Ir (A1, Fm-3m): Sommerfeld coefficient 3.19 mJ/(K²·mol of atoms).", "Measured on Ir (fcc, Fm-3m): band gap 0 eV (a metal, no gap).", "Measured on Ir (phase not stated): band gap 0 eV (metallic, no gap).", "Measured on Ir (Fm-3m): cohesive energy 6.93 eV per atom (sublimation energy).", "Measured on Ir (fcc, Fm-3m): cohesive energy 6.94 eV per atom.", "Measured on Ir (fcc, Fm-3m): density 22.6 g/cm³ (293 K).", "Measured on Ir (Fm-3m): density 22420 kg/m³ (at STP).", "Measured on Ir (Fm-3m): density 22.4 g/cm³ (from specific gravity).", "Measured on Ir (Fm-3m): volume 14.15 Å³/atom (diffraction)."], "notes_on_the_results": {"notes": ["Another structure of this formula, a measured one (COD 9008470) in space group Fm-3m, lies 153 meV per atom below the crystal. That structure has a formation energy of 0.000 eV per atom and 14.2 Å³ per atom, and is listed with 1 atom in its primitive cell. On its own mesh of k-points, that structure's gap is zero in r²SCAN.", "No lower state came from starting with parallel or opposed spins."]}, "run_times": {"relaxation_and_ground_state": ["The learned potential PET-MAD, first guess at the structure, which DFT may not use (4 atoms): 10 s on 4 vCPUs (AMD EPYC).", "r²SCAN single point, 6 runs: from 3 s (4 atoms, 576 k-points, light settings) to 7 s (4 atoms, 576 k-points, spin-polarised, light settings) on 4 vCPUs (AMD EPYC), summing to 33 s.", "r²SCAN relaxation (4 atoms, 648 k-points, 5 steps): 6 s on 4 vCPUs (AMD EPYC).", "r²SCAN relaxation (4 atoms, 3,400 k-points, 5 steps): 9 s on 16 vCPUs (AMD EPYC).", "r²SCAN single point with band energies (4 atoms, 720 k-points, bands at 322 k-points): 8 s on 4 vCPUs (AMD EPYC).", "r²SCAN single point with density of states (4 atoms, 2,662 k-points): 15 s on 4 vCPUs (AMD EPYC).", "r²SCAN+SOC single point with density of states (4 atoms, 2,662 k-points): 15 s on 16 vCPUs (AMD EPYC).", "Together these used 11 vCPU-minutes."]}}